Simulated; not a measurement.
{"formula": "Hf2N2S", "space_group": "P-3m1", "property": "Seebeck coefficient against doping and temperature", "of": {"carriers": "electrons"}, "method": {"name": "Boltzmann equation at a constant relaxation time, on r²SCAN's bands with spin–orbit coupling", "program": "The DFT code and BoltzTraP2 26.3.1"}, "notes": ["BoltzTraP2 interpolated the bands from 158 k-points that symmetry leaves distinct, and misses further points near the edges by about 1 meV.", "Each mass is that of one parabolic band with as many electrons and the same conductivity or Seebeck coefficient.", "The values without an axis are for grains of all orientations side by side.", "While one sign of carrier conducts, the coefficient depends on how the relaxation time changes with energy, and not on its length. The second set of values has scattering in proportion to the density of states, which in doped crystals missed measurements by more, nearly always falling short, and sometimes had the wrong sign.", "The highest power factor is sought among the dopings of 10¹⁷ to 10²¹ per cm³ that give the coefficient the carriers' own sign, and leave the Fermi level within 0.5 eV of the gap.", "Doping only moves the Fermi level in the static crystal's bands, which is crude at 10²¹ per cm³. Phonon drag and polarons are left out, and whether the crystal can be so doped or so heated isn't calculated.", "The remaining notes are on the crystal's structure and ground state.", "A real form can lie above another if it is made at high pressure or temperature. DFT can also misrank two forms, as r²SCAN puts rutile above anatase, and hcp Co above bcc.", "The gap in r²SCAN is typically 20 to 30% too narrow, by our tests."], "caution": "Some of these results are doubtful; see the notes after them.", "values": {"net_doping_per_cm3": [1e+18, 1e+19, 1e+20, 1e+21], "seebeck_coefficient_microvolt_per_K": {"300 K": [-456, -262, -99, -25], "600 K": [-548, -351, -167, -49], "900 K": [-601, -405, -214, -71]}, "seebeck_coefficient_with_scattering_by_density_of_states_microvolt_per_K": {"300 K": [-406, -216, -68, -11], "600 K": [-498, -302, -124, -21], "900 K": [-547, -352, -166, -33]}, "seebeck_coefficient_by_axis_microvolt_per_K": {"a": {"300 K": [-457, -263, -99, -25], "600 K": [-548, -352, -168, -50], "900 K": [-602, -406, -216, -74]}, "c": {"300 K": [-455, -261, -97, -23], "600 K": [-545, -348, -164, -42], "900 K": [-594, -400, -209, -58]}}, "conductivity_over_relaxation_time_1e18_per_ohm_m_s": {"300 K": [0.062, 0.62, 6.0, 52], "600 K": [0.06, 0.6, 5.9, 51], "900 K": [0.059, 0.58, 5.7, 50]}, "conductivity_over_relaxation_time_by_axis_1e18_per_ohm_m_s": {"a": {"300 K": [0.076, 0.76, 7.4, 65], "600 K": [0.074, 0.74, 7.3, 64], "900 K": [0.072, 0.72, 7.1, 63]}, "c": {"300 K": [0.035, 0.35, 3.3, 26], "600 K": [0.033, 0.33, 3.2, 26], "900 K": [0.032, 0.32, 3.1, 25]}}, "undoped_seebeck_coefficient_microvolt_per_K": {"600 K": -93, "900 K": -103}, "undoped_seebeck_coefficient_with_scattering_by_density_of_states_microvolt_per_K": {"600 K": 248, "900 K": 111}, "undoped_seebeck_coefficient_by_axis_microvolt_per_K": {"a": {"600 K": -339, "900 K": -276}, "c": {"600 K": 439, "900 K": 290}}, "undoped_conductivity_over_relaxation_time_1e18_per_ohm_m_s": {"600 K": 3.7e-05, "900 K": 0.0033}, "undoped_conductivity_over_relaxation_time_by_axis_1e18_per_ohm_m_s": {"a": {"600 K": 3.8e-05, "900 K": 0.0034}, "c": {"600 K": 3.5e-05, "900 K": 0.003}}, "undoped_carriers_of_each_sign_per_cm3": {"600 K": 330000000000000.0, "900 K": 3e+16}, "fermi_level_above_the_conduction_band_bottom_eV": {"300 K": [-0.07, -0.01, 0.1, 0.44], "600 K": [-0.2, -0.08, 0.07, 0.43], "900 K": [-0.35, -0.17, 0.04, 0.42]}, "conductivity_mass_in_electron_masses": {"300 K": [0.45, 0.45, 0.47, 0.54], "600 K": [0.47, 0.47, 0.48, 0.55], "900 K": [0.48, 0.48, 0.49, 0.56]}, "seebeck_mass_in_electron_masses": {"300 K": [0.75, 0.75, 0.76, 0.82], "600 K": [0.76, 0.76, 0.77, 0.82], "900 K": [0.77, 0.77, 0.78, 0.81]}, "highest_power_factor_over_relaxation_time_1e10_W_per_m_K2_s": {"300 K": 6.1, "600 K": 17, "900 K": 31}, "doping_at_that_power_factor_per_cm3": {"300 K": 6e+19, "600 K": 2e+20, "900 K": 3e+20}, "seebeck_coefficient_at_that_power_factor_microvolt_per_K": {"300 K": -133, "600 K": -133, "900 K": -135}, "gap_of_these_bands_eV": 1.2}, "structure": {"cell": {"a": 3.579, "c": 6.418}, "sites": [["Hf", "2d", "1/3", "2/3", 0.2966], ["N", "2d", "1/3", "2/3", 0.6342], ["S", "1a", 0, 0, 0]], "relaxed_in": "r²SCAN", "starting_structure": "a calculated one from the Materials Project"}, "ground_state": {"method": "r²SCAN", "program": "dft", "energy_above_hull_meV_per_atom": 15, "magnetic_order": "none"}, "notes_on_the_results": {"notes": ["The bands have a gap of 1.20 eV, against a gap of 1.20 eV without spin–orbit coupling.", "Within 0.3 eV of their bottom, the conduction bands have minima at K (2 valleys). Valleys with a barrier of under 15 meV between them count as one.", "The undoped values hang on the gap, and the coefficient above all on the assumption that electrons and holes have the same relaxation time. At 600 and 900 K the two sets disagree even in its sign, so the bands alone don't settle it. At 600 and 900 K they hold only for a perfect crystal, since a real one's defects can outnumber so few carriers. At 600 K the coefficient can be tens of μV/K off, since the sums count no state over 18 kT from the Fermi level. At 300 K the gap is too wide for the sums to give them.", "The remaining notes are on the crystal's structure and ground state.", "The crystal lies 15 meV per atom above another structure of this formula, one built by analogy with a form of Zr₂N₂S, in space group P6_3/mmc."], "on_the_method": {"known_error": "In our only tests with gaps over 1 eV in r²SCAN, on three oxides and TiCoSb, whose gaps reach 2.2 eV, it fell short of all 14 measured coefficients, typically by a third."}}, "run_times": {"this_property": ["r²SCAN+SOC single point with band energies, 2 runs (5 atoms, 196 k-points): 14 s (bands at 40 k-points) and 17 s (bands at 76 k-points) on 4 vCPUs (AMD EPYC).", "r²SCAN+SOC single point with band energies (5 atoms, 196 k-points, bands at 82 k-points): 9 s on 16 vCPUs (AMD EPYC).", "BoltzTraP2, band interpolation and Boltzmann transport (5 atoms, 5 bands, 158 irreducible k-points): 9 s on 4 vCPUs (AMD EPYC).", "BoltzTraP2, band interpolation and search for valleys (5 atoms, 5 bands, 158 irreducible k-points): 5 s on 4 vCPUs (AMD EPYC).", "Together these used 5.4 vCPU-minutes."]}}